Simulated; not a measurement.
{"formula": "BaPt2SnBi", "space_group": "P2_1/m", "property": "Bader charges", "method": {"name": "r²SCAN+rVV10, with Bader's analysis of the density", "program": "our DFT code", "known_error": "In our tests on over 100 crystals, our DFT code's and VASP's mean charges of an element differed by 0.01 e in the median, and by about 0.3 e at most, in perchlorates, where our DFT code's match a calculation with all the electrons."}, "notes": ["Sites are numbered by element in the order of the structure's list, and are given only where an element's atoms differ by 0.05 e or more.", "A Bader charge is not an oxidation state: in a salt it's usually smaller, and in an alloy it also counts how the atoms share the space.", "Our own script averages the atoms' charges, and gives any maximum of the density on a bond between two like atoms of a non-metal or metalloid to those atoms.", "Electrons between the atoms, as in an electride, count as an atom's unless the density has a maximum there.", "The values leave out spin–orbit coupling."], "structure": {"cell": {"a": 4.972, "b": 4.817, "c": 10.408, "beta": 92.81}, "sites": [["Ba", "2e", 0.2381, 0.25, 0.2439], ["Pt", "2e", 0.2666, 0.25, 0.6379], ["Pt", "2e", 0.8193, 0.25, 0.0033], ["Sn", "2e", 0.3054, 0.25, 0.8952], ["Bi", "2e", 0.7535, 0.25, 0.5015]], "relaxed_in": "r²SCAN+rVV10", "starting_structure": "a calculated one from the Open Quantum Materials Database"}, "values": {"mean_charges_e": {"Ba": 1.31, "Pt": -1.09, "Sn": 0.62, "Bi": 0.24}, "charges_of_unlike_sites_e": {"Pt1": -1.13, "Pt2": -1.04}, "mean_basin_volumes_Å3": {"Ba": 25.5, "Pt": 26.5, "Sn": 20.7, "Bi": 25.4}}, "ground_state": {"method": "r²SCAN+rVV10", "program": "our DFT code", "energy_above_hull_meV_per_atom": 0, "magnetic_order": "none"}, "run_times": {"this_property": ["Our DFT code, r²SCAN+rVV10 single point with Bader charges (10 atoms, 360 k-points): 24 s on 16 vCPUs (AMD EPYC)."]}}